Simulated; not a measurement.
{"formula": "C3H9F6N3O2V2", "space_group": "P222_1", "property": "infrared spectrum", "method": {"name": "r²SCAN+U+rVV10 (U = 1 eV on V), from the harmonic vibrations at Γ and the Born charges, with those charges from Berry phases, and with the electronic permittivity in HSE06", "program": "dft", "known_error": "In our tests of r²SCAN on 200 measured infrared and Raman lines of 41 crystals, half of the frequencies were within 1.6% and nine in ten within 7%, soft ones worst, but no intensity was compared with a measurement; none of those tests was on a magnet."}, "notes": ["In our tests HSE06's electronic permittivity was 5% below the measured one in MnO, and 7 to 25% below PBEsol+U's in four oxides.", "By symmetry, the optical modes are 36A, seen in Raman spectra alone; and 38B1 + 36B2 + 37B3, seen in both Raman and infrared spectra.", "Only a few kinds of bond are examined in naming a mode's motion, so it may also stretch others.", "The lines are at their harmonic, transverse frequencies, and a negative one is imaginary. Stability away from Γ wasn't calculated. Intensities are areas, averaged over directions and for a mole of the formula as it's written. A relative one has the largest as 100, and is null where symmetry forbids the line. Brackets give the direction of the field that is absorbed. Only the main shares of the kinetic energy are given.", "Harmonic stretches of bonds to H lie several per cent above the real ones.", "The remaining notes are on the crystal's structure and ground state.", "r²SCAN+U+rVV10 can choose the wrong magnetic order, or give one to a crystal that really has none.", "A U can give moments to a compound with one d electron that really has none, as it does the metal SrVO₃, and VO₂, whose ions really pair."], "caution": "Some of these results are doubtful; see the notes after them.", "values": {"infrared_active_lines": 111, "strongest_line_cm-1": 3233, "its_intensity_km_per_mol": 2373, "total_intensity_km_per_mol": 12063, "highest_polar_longitudinal_frequency_cm-1": 3393, "lines": [{"frequency_cm-1": -23, "symmetry": "B3 (∥ a)", "relative_intensity": 0, "raman_active": true, "kinetic_energy": "C 76%, H 18%", "motion": "turns C₃H₅N₂ groups"}, {"frequency_cm-1": -23, "symmetry": "B1 (∥ c)", "relative_intensity": 0, "raman_active": true, "kinetic_energy": "C 75%, H 17%", "motion": "turns C₃H₅N₂ groups"}, {"frequency_cm-1": 34, "symmetry": "B1 (∥ c)", "relative_intensity": 0, "raman_active": true, "kinetic_energy": "F 41%, V 34%"}, {"frequency_cm-1": 38, "symmetry": "A", "relative_intensity": null, "raman_active": true, "kinetic_energy": "F 41%, V 38%"}, {"frequency_cm-1": 50, "symmetry": "B2 (∥ b)", "relative_intensity": 0, "raman_active": true, "kinetic_energy": "F 39%, V 38%"}, {"frequency_cm-1": 62, "symmetry": "A", "relative_intensity": null, "raman_active": true, "kinetic_energy": "C 32%, N 25%", "motion": "shifts C₃H₅N₂ groups"}, {"frequency_cm-1": 64, "symmetry": "B1 (∥ c)", "relative_intensity": 0, "raman_active": true, "kinetic_energy": "N 36%, C 32%", "motion": "shifts C₃H₅N₂ groups"}, {"frequency_cm-1": 67, "symmetry": "B3 (∥ a)", "relative_intensity": 0, "raman_active": true, "kinetic_energy": "N 27%, C 26%"}, {"frequency_cm-1": 78, "symmetry": "B1 (∥ c)", "relative_intensity": 0, "raman_active": true, "kinetic_energy": "C 38%, N 31%, H 17%", "motion": "turns C₃H₅N₂ groups"}, {"frequency_cm-1": 87, "symmetry": "B3 (∥ a)", "relative_intensity": 0, "raman_active": true, "kinetic_energy": "C 42%, N 35%", "motion": "turns C₃H₅N₂ groups"}, {"frequency_cm-1": 88, "symmetry": "B3 (∥ a)", "relative_intensity": 0, "raman_active": true, "kinetic_energy": "F 23%, V 21%, C 21%"}, {"frequency_cm-1": 90, "symmetry": "B2 (∥ b)", "relative_intensity": 0, "raman_active": true, "kinetic_energy": "C 36%, N 31%, F 17%", "motion": "shifts C₃H₅N₂ groups"}, {"frequency_cm-1": 98, "symmetry": "B2 (∥ b)", "relative_intensity": 0, "raman_active": true, "kinetic_energy": "V 40%, F 29%, O 27%"}, {"frequency_cm-1": 100, "symmetry": "B1 (∥ c)", "relative_intensity": 0, "raman_active": true, "kinetic_energy": "V 29%, F 23%, N 17%"}, {"frequency_cm-1": 103, "symmetry": "A", "relative_intensity": null, "raman_active": true, "kinetic_energy": "F 26%, V 25%, C 18%"}, {"frequency_cm-1": 110, "symmetry": "B1 (∥ c)", "relative_intensity": 1, "raman_active": true, "kinetic_energy": "O 30%, C 23%, F 22%"}, {"frequency_cm-1": 123, "symmetry": "B3 (∥ a)", "relative_intensity": 0, "raman_active": true, "kinetic_energy": "C 29%, F 28%, N 22%"}, {"frequency_cm-1": 143, "symmetry": "B2 (∥ b)", "relative_intensity": 1, "raman_active": true, "kinetic_energy": "N 38%, F 21%, O 20%"}, {"frequency_cm-1": 144, "symmetry": "A", "relative_intensity": null, "raman_active": true, "kinetic_energy": "O 41%, V 28%, F 27%"}, {"frequency_cm-1": 145, "symmetry": "B3 (∥ a)", "relative_intensity": 0, "raman_active": true, "kinetic_energy": "O 37%, V 30%, F 23%"}, {"frequency_cm-1": 158, "symmetry": "A", "relative_intensity": null, "raman_active": true, "kinetic_energy": "N 37%, F 29%"}, {"frequency_cm-1": 159, "symmetry": "B1 (∥ c)", "relative_intensity": 0, "raman_active": true, "kinetic_energy": "N 63%, H 17%", "motion": "shifts NH₄ groups"}, {"frequency_cm-1": 162, "symmetry": "B2 (∥ b)", "relative_intensity": 0, "raman_active": true, "kinetic_energy": "F 34%, O 30%, N 20%"}, {"frequency_cm-1": 167, "symmetry": "B3 (∥ a)", "relative_intensity": 2, "raman_active": true, "kinetic_energy": "N 34%, F 28%, O 22%"}, {"frequency_cm-1": 169, "symmetry": "B2 (∥ b)", "relative_intensity": 0, "raman_active": true, "kinetic_energy": "N 53%, F 16%"}, {"frequency_cm-1": 170, "symmetry": "B1 (∥ c)", "relative_intensity": 0, "raman_active": true, "kinetic_energy": "F 39%, O 29%"}, {"frequency_cm-1": 177, "symmetry": "A", "relative_intensity": null, "raman_active": true, "kinetic_energy": "N 52%"}, {"frequency_cm-1": 177, "symmetry": "A", "relative_intensity": null, "raman_active": true, "kinetic_energy": "F 58%, V 17%"}, {"frequency_cm-1": 185, "symmetry": "B3 (∥ a)", "relative_intensity": 0, "raman_active": true, "kinetic_energy": "F 57%"}, {"frequency_cm-1": 185, "symmetry": "B1 (∥ c)", "relative_intensity": 0, "raman_active": true, "kinetic_energy": "F 56%, O 39%"}, {"frequency_cm-1": 188, "symmetry": "B2 (∥ b)", "relative_intensity": 0, "raman_active": true, "kinetic_energy": "F 53%, O 33%"}, {"frequency_cm-1": 204, "symmetry": "B3 (∥ a)", "relative_intensity": 0, "raman_active": true, "kinetic_energy": "F 46%, O 23%, N 21%"}, {"frequency_cm-1": 205, "symmetry": "B1 (∥ c)", "relative_intensity": 0, "raman_active": true, "kinetic_energy": "F 90%"}, {"frequency_cm-1": 207, "symmetry": "A", "relative_intensity": null, "raman_active": true, "kinetic_energy": "F 41%, O 24%, N 23%"}, {"frequency_cm-1": 209, "symmetry": "B2 (∥ b)", "relative_intensity": 0, "raman_active": true, "kinetic_energy": "F 81%"}, {"frequency_cm-1": 222, "symmetry": "A", "relative_intensity": null, "raman_active": true, "kinetic_energy": "F 61%, O 32%"}, {"frequency_cm-1": 222, "symmetry": "B3 (∥ a)", "relative_intensity": 0, "raman_active": true, "kinetic_energy": "F 54%, O 37%"}, {"frequency_cm-1": 227, "symmetry": "B1 (∥ c)", "relative_intensity": 0, "raman_active": true, "kinetic_energy": "F 56%, N 27%"}, {"frequency_cm-1": 228, "symmetry": "B2 (∥ b)", "relative_intensity": 3, "raman_active": true, "kinetic_energy": "F 56%, N 28%"}, {"frequency_cm-1": 234, "symmetry": "B2 (∥ b)", "relative_intensity": 3, "raman_active": true, "kinetic_energy": "F 64%, N 18%"}, {"frequency_cm-1": 239, "symmetry": "B1 (∥ c)", "relative_intensity": 0, "raman_active": true, "kinetic_energy": "F 63%"}, {"frequency_cm-1": 250, "symmetry": "A", "relative_intensity": null, "raman_active": true, "kinetic_energy": "F 88%"}, {"frequency_cm-1": 250, "symmetry": "B3 (∥ a)", "relative_intensity": 0, "raman_active": true, "kinetic_energy": "F 88%"}, {"frequency_cm-1": 253, "symmetry": "B1 (∥ c)", "relative_intensity": 2, "raman_active": true, "kinetic_energy": "F 55%, N 30%"}, {"frequency_cm-1": 257, "symmetry": "B2 (∥ b)", "relative_intensity": 3, "raman_active": true, "kinetic_energy": "F 64%, N 21%"}, {"frequency_cm-1": 267, "symmetry": "A", "relative_intensity": null, "raman_active": true, "kinetic_energy": "F 76%"}, {"frequency_cm-1": 272, "symmetry": "B3 (∥ a)", "relative_intensity": 0, "raman_active": true, "kinetic_energy": "F 69%"}, {"frequency_cm-1": 281, "symmetry": "B2 (∥ b)", "relative_intensity": 0, "raman_active": true, "kinetic_energy": "F 44%, V 28%, O 27%"}, {"frequency_cm-1": 282, "symmetry": "B1 (∥ c)", "relative_intensity": 0, "raman_active": true, "kinetic_energy": "F 46%, V 27%, O 26%"}, {"frequency_cm-1": 298, "symmetry": "A", "relative_intensity": null, "raman_active": true, "kinetic_energy": "F 56%, V 29%"}, {"frequency_cm-1": 300, "symmetry": "B3 (∥ a)", "relative_intensity": 20, "raman_active": true, "kinetic_energy": "F 58%, V 25%"}, {"frequency_cm-1": 307, "symmetry": "B1 (∥ c)", "relative_intensity": 8, "raman_active": true, "kinetic_energy": "F 65%, V 20%"}, {"frequency_cm-1": 312, "symmetry": "B2 (∥ b)", "relative_intensity": 0, "raman_active": true, "kinetic_energy": "F 54%, O 25%"}, {"frequency_cm-1": 314, "symmetry": "B1 (∥ c)", "relative_intensity": 2, "raman_active": true, "kinetic_energy": "F 54%, O 25%"}, {"frequency_cm-1": 316, "symmetry": "B3 (∥ a)", "relative_intensity": 0, "raman_active": true, "kinetic_energy": "F 57%, O 24%, V 18%"}, {"frequency_cm-1": 316, "symmetry": "A", "relative_intensity": null, "raman_active": true, "kinetic_energy": "F 57%, O 25%, V 17%"}, {"frequency_cm-1": 335, "symmetry": "B2 (∥ b)", "relative_intensity": 0, "raman_active": true, "kinetic_energy": "F 66%"}, {"frequency_cm-1": 340, "symmetry": "B3 (∥ a)", "relative_intensity": 0, "raman_active": true, "kinetic_energy": "F 84%"}, {"frequency_cm-1": 340, "symmetry": "A", "relative_intensity": null, "raman_active": true, "kinetic_energy": "F 84%"}, {"frequency_cm-1": 393, "symmetry": "B1 (∥ c)", "relative_intensity": 1, "raman_active": true, "kinetic_energy": "H 92%", "motion": "turns NH₄ groups"}, {"frequency_cm-1": 397, "symmetry": "B2 (∥ b)", "relative_intensity": 0, "raman_active": true, "kinetic_energy": "H 90%", "motion": "turns NH₄ groups"}, {"frequency_cm-1": 403, "symmetry": "A", "relative_intensity": null, "raman_active": true, "kinetic_energy": "H 95%", "motion": "turns NH₄ groups"}, {"frequency_cm-1": 403, "symmetry": "B3 (∥ a)", "relative_intensity": 0, "raman_active": true, "kinetic_energy": "H 95%", "motion": "turns NH₄ groups"}, {"frequency_cm-1": 428, "symmetry": "B1 (∥ c)", "relative_intensity": 0, "raman_active": true, "kinetic_energy": "H 92%", "motion": "turns NH₄ groups"}, {"frequency_cm-1": 429, "symmetry": "B2 (∥ b)", "relative_intensity": 3, "raman_active": true, "kinetic_energy": "H 93%", "motion": "turns NH₄ groups"}, {"frequency_cm-1": 489, "symmetry": "B3 (∥ a)", "relative_intensity": 0, "raman_active": true, "kinetic_energy": "F 90%"}, {"frequency_cm-1": 489, "symmetry": "A", "relative_intensity": null, "raman_active": true, "kinetic_energy": "F 91%"}, {"frequency_cm-1": 497, "symmetry": "B1 (∥ c)", "relative_intensity": 5, "raman_active": true, "kinetic_energy": "F 89%"}, {"frequency_cm-1": 503, "symmetry": "B2 (∥ b)", "relative_intensity": 8, "raman_active": true, "kinetic_energy": "F 82%, V 15%"}, {"frequency_cm-1": 520, "symmetry": "B3 (∥ a)", "relative_intensity": 0, "raman_active": true, "kinetic_energy": "F 57%, V 42%"}, {"frequency_cm-1": 521, "symmetry": "A", "relative_intensity": null, "raman_active": true, "kinetic_energy": "F 57%, V 42%"}, {"frequency_cm-1": 522, "symmetry": "B1 (∥ c)", "relative_intensity": 9, "raman_active": true, "kinetic_energy": "F 49%, V 43%"}, {"frequency_cm-1": 526, "symmetry": "B2 (∥ b)", "relative_intensity": 0, "raman_active": true, "kinetic_energy": "F 80%, V 20%"}, {"frequency_cm-1": 526, "symmetry": "B1 (∥ c)", "relative_intensity": 0, "raman_active": true, "kinetic_energy": "F 79%, V 20%"}, {"frequency_cm-1": 527, "symmetry": "A", "relative_intensity": null, "raman_active": true, "kinetic_energy": "F 81%, V 19%"}, {"frequency_cm-1": 527, "symmetry": "B3 (∥ a)", "relative_intensity": 39, "raman_active": true, "kinetic_energy": "F 81%, V 19%"}, {"frequency_cm-1": 545, "symmetry": "B2 (∥ b)", "relative_intensity": 19, "raman_active": true, "kinetic_energy": "F 56%, V 36%"}, {"frequency_cm-1": 633, "symmetry": "B1 (∥ c)", "relative_intensity": 0, "raman_active": true, "kinetic_energy": "N 43%, H 33%, C 24%", "motion": "bends C₃H₅N₂ groups"}, {"frequency_cm-1": 635, "symmetry": "B3 (∥ a)", "relative_intensity": 2, "raman_active": true, "kinetic_energy": "N 43%, H 32%, C 25%", "motion": "bends C₃H₅N₂ groups"}, {"frequency_cm-1": 645, "symmetry": "A", "relative_intensity": null, "raman_active": true, "kinetic_energy": "C 53%, N 28%, H 19%", "motion": "bends C₃H₅N₂ groups"}, {"frequency_cm-1": 645, "symmetry": "B2 (∥ b)", "relative_intensity": 0, "raman_active": true, "kinetic_energy": "C 53%, N 28%, H 19%", "motion": "bends C₃H₅N₂ groups"}, {"frequency_cm-1": 761, "symmetry": "B1 (∥ c)", "relative_intensity": 0, "raman_active": true, "kinetic_energy": "H 70%, C 29%", "motion": "bends C₃H₅N₂ groups"}, {"frequency_cm-1": 761, "symmetry": "B3 (∥ a)", "relative_intensity": 0, "raman_active": true, "kinetic_energy": "H 70%, C 29%", "motion": "bends C₃H₅N₂ groups"}, {"frequency_cm-1": 810, "symmetry": "B1 (∥ c)", "relative_intensity": 3, "raman_active": true, "kinetic_energy": "H 71%, C 25%", "motion": "bends C₃H₅N₂ groups"}, {"frequency_cm-1": 813, "symmetry": "B3 (∥ a)", "relative_intensity": 8, "raman_active": true, "kinetic_energy": "H 72%, C 24%", "motion": "bends C₃H₅N₂ groups"}, {"frequency_cm-1": 856, "symmetry": "A", "relative_intensity": null, "raman_active": true, "kinetic_energy": "H 81%", "motion": "bends C₃H₅N₂ groups"}, {"frequency_cm-1": 856, "symmetry": "B2 (∥ b)", "relative_intensity": 0, "raman_active": true, "kinetic_energy": "H 81%", "motion": "bends C₃H₅N₂ groups"}, {"frequency_cm-1": 914, "symmetry": "A", "relative_intensity": null, "raman_active": true, "kinetic_energy": "H 81%", "motion": "bends C₃H₅N₂ groups"}, {"frequency_cm-1": 914, "symmetry": "B2 (∥ b)", "relative_intensity": 0, "raman_active": true, "kinetic_energy": "H 81%", "motion": "bends C₃H₅N₂ groups"}, {"frequency_cm-1": 917, "symmetry": "B1 (∥ c)", "relative_intensity": 0, "raman_active": true, "kinetic_energy": "C 48%, N 31%, H 20%", "motion": "bends C₃H₅N₂ groups"}, {"frequency_cm-1": 918, "symmetry": "B3 (∥ a)", "relative_intensity": 1, "raman_active": true, "kinetic_energy": "C 48%, N 32%, H 20%", "motion": "bends C₃H₅N₂ groups"}, {"frequency_cm-1": 940, "symmetry": "B1 (∥ c)", "relative_intensity": 0, "raman_active": true, "kinetic_energy": "H 90%", "motion": "bends C₃H₅N₂ groups"}, {"frequency_cm-1": 940, "symmetry": "B3 (∥ a)", "relative_intensity": 4, "raman_active": true, "kinetic_energy": "H 89%", "motion": "bends C₃H₅N₂ groups"}, {"frequency_cm-1": 946, "symmetry": "B2 (∥ b)", "relative_intensity": 0, "raman_active": true, "kinetic_energy": "N 47%, C 33%, H 19%", "motion": "bends C₃H₅N₂ groups"}, {"frequency_cm-1": 946, "symmetry": "A", "relative_intensity": null, "raman_active": true, "kinetic_energy": "N 47%, C 33%, H 19%", "motion": "bends C₃H₅N₂ groups"}, {"frequency_cm-1": 1023, "symmetry": "B1 (∥ c)", "relative_intensity": 34, "raman_active": true, "kinetic_energy": "O 74%, V 23%", "motion": "stretches V–O"}, {"frequency_cm-1": 1055, "symmetry": "B3 (∥ a)", "relative_intensity": 0, "raman_active": true, "kinetic_energy": "O 71%, V 24%", "motion": "stretches V–O"}, {"frequency_cm-1": 1055, "symmetry": "A", "relative_intensity": null, "raman_active": true, "kinetic_energy": "O 72%, V 24%", "motion": "stretches V–O"}, {"frequency_cm-1": 1056, "symmetry": "B2 (∥ b)", "relative_intensity": 3, "raman_active": true, "kinetic_energy": "O 71%, V 24%", "motion": "stretches V–O"}, {"frequency_cm-1": 1076, "symmetry": "B1 (∥ c)", "relative_intensity": 0, "raman_active": true, "kinetic_energy": "H 62%, C 27%", "motion": "bends C₃H₅N₂ groups"}, {"frequency_cm-1": 1077, "symmetry": "B3 (∥ a)", "relative_intensity": 0, "raman_active": true, "kinetic_energy": "H 61%, C 28%", "motion": "bends C₃H₅N₂ groups"}, {"frequency_cm-1": 1142, "symmetry": "A", "relative_intensity": null, "raman_active": true, "kinetic_energy": "H 72%, C 26%", "motion": "bends C₃H₅N₂ groups"}, {"frequency_cm-1": 1142, "symmetry": "B2 (∥ b)", "relative_intensity": 0, "raman_active": true, "kinetic_energy": "H 72%, C 26%", "motion": "bends C₃H₅N₂ groups"}, {"frequency_cm-1": 1164, "symmetry": "B2 (∥ b)", "relative_intensity": 0, "raman_active": true, "kinetic_energy": "C 38%, H 31%, N 30%", "motion": "stretches C–N"}, {"frequency_cm-1": 1164, "symmetry": "A", "relative_intensity": null, "raman_active": true, "kinetic_energy": "C 38%, H 31%, N 30%", "motion": "stretches C–N"}, {"frequency_cm-1": 1204, "symmetry": "B1 (∥ c)", "relative_intensity": 0, "raman_active": true, "kinetic_energy": "H 78%, N 18%", "motion": "bends C₃H₅N₂ groups"}, {"frequency_cm-1": 1204, "symmetry": "B3 (∥ a)", "relative_intensity": 0, "raman_active": true, "kinetic_energy": "H 78%, N 18%", "motion": "bends C₃H₅N₂ groups"}, {"frequency_cm-1": 1222, "symmetry": "B2 (∥ b)", "relative_intensity": 0, "raman_active": true, "kinetic_energy": "H 40%, C 30%, N 29%", "motion": "stretches C–N symmetrically"}, {"frequency_cm-1": 1222, "symmetry": "A", "relative_intensity": null, "raman_active": true, "kinetic_energy": "H 40%, C 30%, N 29%", "motion": "stretches C–N symmetrically"}, {"frequency_cm-1": 1357, "symmetry": "B1 (∥ c)", "relative_intensity": 0, "raman_active": true, "kinetic_energy": "H 54%, C 43%", "motion": "bends C₃H₅N₂ groups"}, {"frequency_cm-1": 1357, "symmetry": "B3 (∥ a)", "relative_intensity": 0, "raman_active": true, "kinetic_energy": "H 54%, C 43%", "motion": "bends C₃H₅N₂ groups"}, {"frequency_cm-1": 1461, "symmetry": "B1 (∥ c)", "relative_intensity": 7, "raman_active": true, "kinetic_energy": "H 83%", "motion": "bends NH₄ groups"}, {"frequency_cm-1": 1465, "symmetry": "B2 (∥ b)", "relative_intensity": 2, "raman_active": true, "kinetic_energy": "H 71%", "motion": "bends NH₄ groups"}, {"frequency_cm-1": 1468, "symmetry": "A", "relative_intensity": null, "raman_active": true, "kinetic_energy": "C 50%, H 30%, N 20%"}, {"frequency_cm-1": 1470, "symmetry": "B2 (∥ b)", "relative_intensity": 0, "raman_active": true, "kinetic_energy": "H 43%, C 39%, N 17%"}, {"frequency_cm-1": 1473, "symmetry": "B3 (∥ a)", "relative_intensity": 0, "raman_active": true, "kinetic_energy": "H 64%, N 26%"}, {"frequency_cm-1": 1475, "symmetry": "B1 (∥ c)", "relative_intensity": 0, "raman_active": true, "kinetic_energy": "H 62%, N 27%"}, {"frequency_cm-1": 1476, "symmetry": "B1 (∥ c)", "relative_intensity": 0, "raman_active": true, "kinetic_energy": "H 87%", "motion": "bends NH₄ groups"}, {"frequency_cm-1": 1477, "symmetry": "B2 (∥ b)", "relative_intensity": 6, "raman_active": true, "kinetic_energy": "H 87%", "motion": "bends NH₄ groups"}, {"frequency_cm-1": 1477, "symmetry": "A", "relative_intensity": null, "raman_active": true, "kinetic_energy": "H 83%", "motion": "bends NH₄ groups"}, {"frequency_cm-1": 1478, "symmetry": "B3 (∥ a)", "relative_intensity": 9, "raman_active": true, "kinetic_energy": "H 78%, N 18%", "motion": "bends NH₄ groups"}, {"frequency_cm-1": 1544, "symmetry": "B1 (∥ c)", "relative_intensity": 0, "raman_active": true, "kinetic_energy": "C 54%, N 23%, H 22%", "motion": "stretches C–N"}, {"frequency_cm-1": 1544, "symmetry": "B3 (∥ a)", "relative_intensity": 0, "raman_active": true, "kinetic_energy": "C 54%, N 24%, H 22%", "motion": "stretches C–N"}, {"frequency_cm-1": 1626, "symmetry": "B2 (∥ b)", "relative_intensity": 3, "raman_active": true, "kinetic_energy": "C 46%, H 34%, N 21%"}, {"frequency_cm-1": 1626, "symmetry": "A", "relative_intensity": null, "raman_active": true, "kinetic_energy": "C 45%, H 34%, N 21%"}, {"frequency_cm-1": 1738, "symmetry": "B3 (∥ a)", "relative_intensity": 0, "raman_active": true, "kinetic_energy": "H 100%", "motion": "bends NH₄ groups"}, {"frequency_cm-1": 1738, "symmetry": "A", "relative_intensity": null, "raman_active": true, "kinetic_energy": "H 100%", "motion": "bends NH₄ groups"}, {"frequency_cm-1": 1762, "symmetry": "A", "relative_intensity": null, "raman_active": true, "kinetic_energy": "H 100%", "motion": "bends NH₄ groups"}, {"frequency_cm-1": 1762, "symmetry": "B3 (∥ a)", "relative_intensity": 0, "raman_active": true, "kinetic_energy": "H 100%", "motion": "bends NH₄ groups"}, {"frequency_cm-1": 3233, "symmetry": "B1 (∥ c)", "relative_intensity": 100, "raman_active": true, "kinetic_energy": "H 92%", "motion": "stretches N–H"}, {"frequency_cm-1": 3241, "symmetry": "B3 (∥ a)", "relative_intensity": 0, "raman_active": true, "kinetic_energy": "H 91%", "motion": "stretches C–H"}, {"frequency_cm-1": 3243, "symmetry": "B1 (∥ c)", "relative_intensity": 20, "raman_active": true, "kinetic_energy": "H 91%", "motion": "stretches C–H"}, {"frequency_cm-1": 3255, "symmetry": "B2 (∥ b)", "relative_intensity": 13, "raman_active": true, "kinetic_energy": "H 90%", "motion": "stretches C–H"}, {"frequency_cm-1": 3255, "symmetry": "A", "relative_intensity": null, "raman_active": true, "kinetic_energy": "H 90%", "motion": "stretches C–H"}, {"frequency_cm-1": 3267, "symmetry": "B3 (∥ a)", "relative_intensity": 46, "raman_active": true, "kinetic_energy": "H 94%", "motion": "stretches N–H"}, {"frequency_cm-1": 3274, "symmetry": "A", "relative_intensity": null, "raman_active": true, "kinetic_energy": "H 96%", "motion": "stretches N–H symmetrically"}, {"frequency_cm-1": 3283, "symmetry": "B2 (∥ b)", "relative_intensity": 0, "raman_active": true, "kinetic_energy": "H 91%", "motion": "stretches N–H"}, {"frequency_cm-1": 3285, "symmetry": "B3 (∥ a)", "relative_intensity": 4, "raman_active": true, "kinetic_energy": "H 97%", "motion": "stretches N–H symmetrically"}, {"frequency_cm-1": 3289, "symmetry": "A", "relative_intensity": null, "raman_active": true, "kinetic_energy": "H 93%", "motion": "stretches N–H"}, {"frequency_cm-1": 3295, "symmetry": "B2 (∥ b)", "relative_intensity": 4, "raman_active": true, "kinetic_energy": "H 91%", "motion": "stretches C–H"}, {"frequency_cm-1": 3296, "symmetry": "A", "relative_intensity": null, "raman_active": true, "kinetic_energy": "H 91%", "motion": "stretches C–H"}, {"frequency_cm-1": 3335, "symmetry": "B1 (∥ c)", "relative_intensity": 4, "raman_active": true, "kinetic_energy": "H 91%", "motion": "stretches N–H antisymmetrically"}, {"frequency_cm-1": 3337, "symmetry": "B2 (∥ b)", "relative_intensity": 21, "raman_active": true, "kinetic_energy": "H 91%", "motion": "stretches N–H antisymmetrically"}, {"frequency_cm-1": 3363, "symmetry": "B3 (∥ a)", "relative_intensity": 27, "raman_active": true, "kinetic_energy": "H 92%", "motion": "stretches N–H antisymmetrically"}, {"frequency_cm-1": 3363, "symmetry": "A", "relative_intensity": null, "raman_active": true, "kinetic_energy": "H 92%", "motion": "stretches N–H antisymmetrically"}, {"frequency_cm-1": 3380, "symmetry": "B1 (∥ c)", "relative_intensity": 1, "raman_active": true, "kinetic_energy": "H 91%", "motion": "stretches N–H antisymmetrically"}, {"frequency_cm-1": 3380, "symmetry": "B2 (∥ b)", "relative_intensity": 35, "raman_active": true, "kinetic_energy": "H 91%", "motion": "stretches N–H antisymmetrically"}]}, "structure": {"cell": {"a": 3.84, "b": 6.513, "c": 19.643}, "sites": [["V", "4e", 0.4289, 0.4347, 0.0821], ["C", "2c", 0, 0.1993, 0.25], ["C", "4e", 0.1011, 0.1239, 0.7216], ["O", "4e", 0.4337, 0.4825, 0.8417], ["N", "2a", 0.939, 0, 0], ["N", "4e", 0.1598, 0.0782, 0.2948], ["H", "2c", 0, 0.3645, 0.25], ["H", "4e", 0.096, 0.0424, 0.04], ["H", "4e", 0.2133, 0.2481, 0.6927], ["H", "4e", 0.2162, 0.1218, 0.5132], ["H", "4e", 0.3097, 0.1242, 0.3353], ["F", "4e", 0.0701, 0.4121, 0.4331], ["F", "4e", 0.4286, 0.144, 0.096], ["F", "4e", 0.435, 0.3219, 0.9744]], "relaxed_in": "r²SCAN+U+rVV10 (U = 1 eV on V)", "starting_structure": "a measured one from the Crystallography Open Database"}, "ground_state": {"method": "r²SCAN+U+rVV10", "program": "dft", "energy_above_hull_meV_per_atom": 105, "magnetic_order": "antiferromagnetic"}, "notes_on_the_results": {"notes": ["The Born charges, as means over directions and each element's atoms, are 3.40 for V, 0.08 for C, −1.21 for O, −0.50 for N, 0.45 for H and −1.19 for F. A line's dipole needn't follow from the mean Born charges, since their principal values run from −0.20 to 0.74 for C, from −2.03 to −0.74 for O, from −1.08 to −0.03 for N, from 0.12 to 1.29 for H and from −2.51 to −0.49 for F.", "The lowest vibration at Γ, at 23i cm⁻¹, is too near zero to tell whether the crystal would distort."]}, "run_times": {"this_property": ["r²SCAN+U+rVV10 finite-difference Γ-point phonons with their ground state (100 atoms, 16 k-points, spin-polarised): 23 min on 16 vCPUs (AMD EPYC).", "r²SCAN+U+rVV10 single point with Berry-phase polarisation, 78 runs (100 atoms, 32 k-points, spin-polarised): 38 s to 4.8 min each on 16 vCPUs, summing to 2.9 h.", "HSE06 single point (100 atoms, 9 k-points, spin-polarised): 46 min on 16 vCPUs (Intel Xeon).", "HSE06 DFPT permittivity and Born charges with their ground state (100 atoms, 9 k-points, further k-points of its own for the field's response, spin-polarised): 28 min on 32 vCPUs (Intel Xeon).", "Together these used 79 vCPU-hours."]}}